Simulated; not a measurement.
{"formula": "Cu3SbS4", "space_group": "Pmn2_1", "property": "Seebeck coefficient against doping and temperature", "of": {"carriers": "electrons"}, "method": {"name": "Boltzmann equation at a constant relaxation time, on HSE06's bands with spin–orbit coupling, as our own script fitted them to its levels and r²SCAN's", "program": "The DFT code and BoltzTraP2 26.3.1", "known_error": "In our tests on five undoped semimetals at 300 K, it had the wrong sign in two, and missed the measured coefficients by 8 to 79 μV/K, while it gave another, Fe₂VAl, a false gap of about 1 eV. In later tests with the DFT code on ScAs and WSi₂, whose bands overlap by over 1 eV, it had the right signs, and missed their small coefficients by up to 7 μV/K. In our tests on 16 doped crystals with gaps under 1 eV in r²SCAN, it missed 66 measured coefficients by 20 μV/K in the median, and nine in ten by under 70."}, "notes": ["BoltzTraP2 interpolated the bands from 137 k-points that symmetry leaves distinct, and misses further points near the edges by about 2 meV.", "The undoped values hang on the gap, and the coefficient above all on the assumption that electrons and holes have the same relaxation time. At 300 K they hold only for a perfect crystal, since a real one's defects can outnumber so few carriers. At 300 K the coefficient can be tens of μV/K off, since the sums count no state over 18 kT from the Fermi level.", "Each mass is that of one parabolic band with as many electrons and the same conductivity or Seebeck coefficient. Those are of the electrons alone, and count the undoped crystal's own among them.", "The values without an axis are for grains of all orientations side by side.", "While one sign of carrier conducts, the coefficient depends on how the relaxation time changes with energy, and not on its length. The second set of values has scattering in proportion to the density of states, which in doped crystals missed measurements by more, nearly always falling short, and sometimes had the wrong sign.", "Doping only moves the Fermi level in the static crystal's bands, which is crude at 10²¹ per cm³. Phonon drag and polarons are left out, and whether the crystal can be so doped or so heated isn't calculated.", "The remaining notes are on the crystal's structure and ground state.", "A real form can lie above another if it is made at high pressure or temperature. DFT can also misrank two forms, as r²SCAN puts rutile above anatase, and hcp Co above bcc.", "r²SCAN puts Cu's and Ag's filled d levels too high, so such a compound's gap is typically 0.6 to 1.1 eV too narrow, and can close."], "caution": "Some of these results are doubtful; see the notes after them.", "values": {"net_doping_per_cm3": [1e+18, 1e+19, 1e+20, 1e+21], "seebeck_coefficient_microvolt_per_K": {"300 K": [-242, -92, -64, -50], "600 K": [-347, -189, -125, -83], "900 K": [-201, -282, -188, -106]}, "seebeck_coefficient_with_scattering_by_density_of_states_microvolt_per_K": {"300 K": [-187, -56, 93, -2], "600 K": [-280, -109, 34, 76], "900 K": [-268, -182, -26, 92]}, "seebeck_coefficient_by_axis_microvolt_per_K": {"a": {"300 K": [-242, -89, -95, -65], "600 K": [-359, -209, -172, -102], "900 K": [-252, -329, -238, -127]}, "b": {"300 K": [-237, -92, -48, -5], "600 K": [-337, -178, -89, -24], "900 K": [-162, -245, -138, -43]}, "c": {"300 K": [-247, -95, -38, -40], "600 K": [-343, -179, -93, -68], "900 K": [-175, -256, -154, -88]}}, "conductivity_over_relaxation_time_1e18_per_ohm_m_s": {"300 K": [0.19, 1.7, 7.9, 30], "600 K": [0.16, 1.3, 6.5, 27], "900 K": [0.33, 0.81, 4.9, 24]}, "conductivity_over_relaxation_time_by_axis_1e18_per_ohm_m_s": {"a": {"300 K": [0.19, 1.7, 9.4, 55], "600 K": [0.16, 1.4, 8.2, 50], "900 K": [0.38, 0.96, 6.7, 44]}, "b": {"300 K": [0.18, 1.6, 6.9, 14], "600 K": [0.15, 1.2, 5.3, 12], "900 K": [0.28, 0.68, 3.6, 10]}, "c": {"300 K": [0.2, 1.9, 7.3, 20], "600 K": [0.17, 1.4, 6.0, 18], "900 K": [0.33, 0.8, 4.4, 16]}}, "undoped_seebeck_coefficient_microvolt_per_K": {"300 K": -599, "600 K": -293, "900 K": -154}, "undoped_seebeck_coefficient_with_scattering_by_density_of_states_microvolt_per_K": {"300 K": -811, "600 K": -407, "900 K": -279}, "undoped_seebeck_coefficient_by_axis_microvolt_per_K": {"a": {"300 K": -562, "600 K": -290, "900 K": -206}, "b": {"300 K": -609, "600 K": -283, "900 K": -116}, "c": {"300 K": -627, "600 K": -304, "900 K": -129}}, "undoped_conductivity_over_relaxation_time_1e18_per_ohm_m_s": {"300 K": 0.00013, "600 K": 0.038, "900 K": 0.3}, "undoped_conductivity_over_relaxation_time_by_axis_1e18_per_ohm_m_s": {"a": {"300 K": 0.00013, "600 K": 0.039, "900 K": 0.34}, "b": {"300 K": 0.00012, "600 K": 0.036, "900 K": 0.26}, "c": {"300 K": 0.00013, "600 K": 0.04, "900 K": 0.3}}, "undoped_carriers_of_each_sign_per_cm3": {"300 K": 550000000000000.0, "600 K": 2.1e+17, "900 K": 2.8e+18}, "fermi_level_above_the_conduction_band_bottom_eV": {"300 K": [0.0, 0.11, 0.29, 0.44], "600 K": [-0.08, 0.06, 0.24, 0.42], "900 K": [-0.13, -0.03, 0.16, 0.39]}, "conductivity_mass_in_electron_masses": {"300 K": [0.15, 0.16, 0.36, 0.95], "600 K": [0.19, 0.21, 0.43, 1.0], "900 K": [0.36, 0.38, 0.58, 1.2]}, "seebeck_mass_in_electron_masses": {"300 K": [0.14, 0.15, 0.47, 1.7], "600 K": [0.18, 0.2, 0.51, 1.4], "900 K": [0.34, 0.37, 0.63, 1.3]}, "highest_power_factor_over_relaxation_time_1e10_W_per_m_K2_s": {"300 K": 8.9, "600 K": 20, "900 K": 28}, "doping_at_that_power_factor_per_cm3": {"300 K": 6e+20, "600 K": 6e+20, "900 K": 6e+20}, "seebeck_coefficient_at_that_power_factor_microvolt_per_K": {"300 K": -64, "600 K": -100, "900 K": -127}, "with_a_coefficient_of_at_least_100_microvolt_per_K": {"highest_power_factor_over_relaxation_time_1e10_W_per_m_K2_s": {"300 K": 1.5}, "doping_at_that_power_factor_per_cm3": {"300 K": 6e+18}, "seebeck_coefficient_at_that_power_factor_microvolt_per_K": {"300 K": -119}}, "gap_of_these_bands_eV": 0.49}, "structure": {"cell": {"a": 7.551, "b": 6.544, "c": 6.266}, "sites": [["Cu", "2a", 0, 0.1664, 0], ["Cu", "4b", 0.2514, 0.3316, 0.499], ["Sb", "2a", 0, 0.8333, 0.5026], ["S", "2a", 0, 0.1802, 0.6356], ["S", "2a", 0, 0.8324, 0.1145], ["S", "4b", 0.2388, 0.3428, 0.1352]], "relaxed_in": "r²SCAN", "starting_structure": "a calculated one from the Materials Project"}, "ground_state": {"method": "r²SCAN", "program": "dft", "energy_above_hull_meV_per_atom": 21, "magnetic_order": "none"}, "notes_on_the_results": {"notes": ["The bands are r²SCAN's, corrected by a fit to HSE06's own levels at 50 k-points. Near the edges the fit misses a point that is left out of it by about 18 meV, on average.", "The bands have a gap of 0.49 eV, against a gap of 0.02 eV in r²SCAN with spin–orbit coupling.", "Within 0.3 eV of their bottom, the conduction bands have minima at Γ (one valley) and at a point near k = (0, 0, 0.3) (2 valleys, 0.28 eV higher). Here k is in the reciprocal axes of the conventional cell. Near the valence band's top the fit misses one of HSE06's own levels by 49 meV. Valleys with a barrier of under 15 meV between them count as one.", "If the real crystal has a gap, even HSE06 may leave it too narrow or closed, since the structure was relaxed without one, which can move the bonds that set it.", "The undoped crystal's own electrons and holes change the coefficient by 10 μV/K or more up to 10¹⁸ per cm³ at 600 K and up to 10¹⁹ at 900 K, and the second set's often at heavier doping and lower temperature too. Those values hang on the gap, and on giving electrons and holes the same relaxation time.", "The highest power factor is sought among the dopings of 10¹⁷ to 10²¹ per cm³ that give the coefficient the carriers' own sign, and leave the Fermi level within 0.5 eV of the gap. At 300 K its coefficient is under 100 μV/K in size, so the carriers' own conduction of heat would leave a poor thermoelectric.", "The remaining notes are on the crystal's structure and ground state.", "Another structure of this formula, a measured one (COD 9011133) in space group I-42m, lies 7 meV per atom below the crystal."]}, "run_times": {"this_property": ["r²SCAN+SOC single point with band energies, 9 runs (16 atoms, 200 k-points): from 47 s (bands at 4 k-points) to 1.7 min (bands at 60 k-points) on 16 vCPUs (AMD EPYC), summing to 12 min.", "Gaussian-process model of a hybrid's correction to the bands, 4 runs: 2 s each on 4 vCPUs (Intel Xeon), summing to 8 s.", "HSE06+SOC single point with band energies, 7 runs (16 atoms, 3×3×3 k-mesh, bands at 6 k-points, light settings): 2.6 to 6.4 min each on 32 vCPUs (AMD EPYC), summing to 26 min.", "BoltzTraP2, band interpolation and Boltzmann transport (16 atoms, 16 bands, 137 irreducible k-points): 8 s on 4 vCPUs (Intel Xeon).", "BoltzTraP2, band interpolation and search for valleys (16 atoms, 16 bands, 137 irreducible k-points): 6 s on 4 vCPUs (Intel Xeon).", "Together these used 17 vCPU-hours."]}}